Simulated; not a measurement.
{"formula": "FeIr", "space_group": "I4_1/amd", "property": "plasma frequency and Fermi velocity", "method": {"name": "r²SCAN", "program": "The DFT code and BoltzTraP2 26.3.1", "known_error": "In our tests on 28 metals, its plasma frequencies missed the measured ones by 13% in the median and were mostly too high, most of all in the magnets Fe and FeSn, at 1.7 and 2.6 times the measured."}, "notes": ["BoltzTraP2 interpolated the bands from 1593 irreducible k-points. The sums over the Fermi surface are at 300 K, without spin–orbit coupling, averaged over magnetic domains. The plasma frequency is Drude's, unscreened. All electrons are taken to have one mean free path λ, which isn't calculated. Correlations that make electrons heavier are left out.", "These are the figures of the magnetic order that is given, and can change much with that order.", "The remaining notes are on the crystal's structure and ground state.", "r²SCAN puts the magnetic metals Cr, Fe and Co too low in energy beside many of their compounds, so one that has been made can seem unstable, most of all where that element is among its competing phases.", "r²SCAN can give a metal moments that are too large, or that the real one lacks, and can choose the wrong order."], "caution": "The crystal's structure or ground state is in some doubt; see the notes after the results.", "structure": {"origin_choice": 2, "cell": {"a": 3.683, "c": 7.801}, "sites": [["Fe", "4a", 0, 0.75, 0.125], ["Ir", "4b", 0, 0.25, 0.375]], "relaxed_in": "r²SCAN", "starting_structure": "a calculated one from the Alexandria database"}, "values": {"plasma_frequency_eV": 3.93, "rms_fermi_velocity_1e5_m_per_s": 3.38, "resistivity_times_mean_free_path_1e-16_ohm_m2": 12.1, "lowest_plasma_frequency_eV": 3.69, "highest_plasma_frequency_eV": 4.35, "resistivity_times_mean_free_path_along_best_axis_1e-16_ohm_m2": 11.4, "resistivity_times_mean_free_path_along_worst_axis_1e-16_ohm_m2": 12.5}, "ground_state": {"method": "r²SCAN", "program": "dft", "energy_above_hull_meV_per_atom": 104, "magnetic_order": "antiferromagnetic"}, "notes_on_the_results": {"notes": ["The plasma frequency is 3.69 eV in the ab plane and 4.35 along c, with a root mean square of 3.93. On their own k-mesh, these sums have 0.68 states per eV and atom at the Fermi level.", "The resistivity times λ is 12.5 × 10⁻¹⁶ Ω m² in the ab plane and 11.4 along c, with a harmonic mean of 12.1.", "The remaining notes are on the crystal's structure and ground state.", "The crystal lies 104 meV per atom above another structure of this formula, one built by analogy with a form of FeRh, in space group Pm-3m.", "In its magnetic order, a distortion strains the crystal by up to 1.1% and shifts atoms by up to 0.02 Å, which is averaged out in the structure that is given."]}, "run_times": {"this_property": ["r²SCAN single point with band energies, 7 runs (8 atoms, 882 k-points, spin-polarised): from 15 s to 49 s (both of those: bands at 320 k-points) on 16 vCPUs, summing to 3.8 min.", "BoltzTraP2, band interpolation and Boltzmann transport, 3 runs (8 atoms): from 6 s (14 bands, 222 irreducible k-points) to 16 s (16 bands, 1,593 irreducible k-points) on 4 vCPUs (AMD EPYC), summing to 30 s.", "Together these used 63 vCPU-minutes."]}}